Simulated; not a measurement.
{"formula": "Ca3Ta2O8", "space_group": "I4_1/a", "property": "infrared spectrum", "method": {"name": "r²SCAN, from the harmonic vibrations at Γ and the Born charges", "program": "dft", "known_error": "In our tests of r²SCAN on 200 measured infrared and Raman lines of 41 crystals, half of the frequencies were within 1.6% and nine in ten within 7%, soft ones worst, but no intensity was compared with a measurement."}, "notes": ["By symmetry, the optical modes are 18Ag + 20Bg + 20Eg, seen in Raman spectra alone; 19Au + 19Eu, seen in infrared spectra alone; and 18Bu, seen in neither.", "Only a few kinds of bond are examined in naming a mode's motion, so it may also stretch others.", "The lines are at their harmonic, transverse frequencies. Stability away from Γ wasn't calculated. Intensities are areas, averaged over directions and for a mole of the formula as it's written. A relative one has the largest as 100, and is null where symmetry forbids the line. Brackets give the direction of the field that is absorbed. Only the main shares of the kinetic energy are given.", "The values leave out spin–orbit coupling.", "The remaining notes are on the crystal's structure and ground state.", "In a wide-gap oxide of Ti, V, Nb, Ta, Mo or W, the gap in r²SCAN is typically 0 to 15% below the measured edge of absorption, by our tests."], "caution": "Some of these results are doubtful; see the notes after them.", "structure": {"origin_choice": 2, "cell": {"a": 11.668, "c": 10.036}, "sites": [["Ca", "4a", 0, 0.25, 0.125], ["Ca", "4b", 0, 0.25, 0.625], ["Ca", "16f", 0.128, 0.0488, 0.4001], ["Ta", "16f", 0.0806, 0.0565, 0.8742], ["O", "16f", 0.0397, 0.4019, 0.0099], ["O", "16f", 0.0393, 0.4375, 0.7452], ["O", "16f", 0.0546, 0.3869, 0.4437], ["O", "16f", 0.187, 0.4616, 0.2295]], "relaxed_in": "r²SCAN", "starting_structure": "a calculated one from the Materials Project"}, "values": {"infrared_active_lines": 38, "strongest_line_cm-1": 405, "its_intensity_km_per_mol": 1839, "total_intensity_km_per_mol": 12756, "highest_polar_longitudinal_frequency_cm-1": 832, "lines": [{"frequency_cm-1": 77, "symmetry": "Au (∥ c)", "relative_intensity": 3, "raman_active": false, "kinetic_energy": "Ta 57%, O 24%, Ca 19%"}, {"frequency_cm-1": 87, "symmetry": "Bu", "relative_intensity": null, "raman_active": false, "kinetic_energy": "Ta 79%, O 15%"}, {"frequency_cm-1": 90, "symmetry": "Eu (⊥ c)", "relative_intensity": 3, "raman_active": false, "kinetic_energy": "Ta 71%"}, {"frequency_cm-1": 95, "symmetry": "Bu", "relative_intensity": null, "raman_active": false, "kinetic_energy": "Ta 71%, Ca 16%"}, {"frequency_cm-1": 97, "symmetry": "Eg", "relative_intensity": null, "raman_active": true, "kinetic_energy": "Ta 78%"}, {"frequency_cm-1": 100, "symmetry": "Bg", "relative_intensity": null, "raman_active": true, "kinetic_energy": "Ta 65%, Ca 27%"}, {"frequency_cm-1": 108, "symmetry": "Ag", "relative_intensity": null, "raman_active": true, "kinetic_energy": "Ta 78%"}, {"frequency_cm-1": 112, "symmetry": "Eu (⊥ c)", "relative_intensity": 1, "raman_active": false, "kinetic_energy": "Ta 46%, Ca 40%"}, {"frequency_cm-1": 113, "symmetry": "Bg", "relative_intensity": null, "raman_active": true, "kinetic_energy": "Ta 65%, Ca 25%"}, {"frequency_cm-1": 115, "symmetry": "Au (∥ c)", "relative_intensity": 0, "raman_active": false, "kinetic_energy": "Ta 54%, O 28%, Ca 18%"}, {"frequency_cm-1": 117, "symmetry": "Eg", "relative_intensity": null, "raman_active": true, "kinetic_energy": "Ta 56%, Ca 28%, O 16%"}, {"frequency_cm-1": 127, "symmetry": "Ag", "relative_intensity": null, "raman_active": true, "kinetic_energy": "Ta 74%"}, {"frequency_cm-1": 133, "symmetry": "Ag", "relative_intensity": null, "raman_active": true, "kinetic_energy": "Ta 44%, Ca 43%"}, {"frequency_cm-1": 134, "symmetry": "Bu", "relative_intensity": null, "raman_active": false, "kinetic_energy": "Ca 47%, Ta 32%, O 21%"}, {"frequency_cm-1": 140, "symmetry": "Eg", "relative_intensity": null, "raman_active": true, "kinetic_energy": "Ca 48%, O 28%, Ta 24%"}, {"frequency_cm-1": 141, "symmetry": "Bg", "relative_intensity": null, "raman_active": true, "kinetic_energy": "Ta 42%, Ca 40%, O 18%"}, {"frequency_cm-1": 144, "symmetry": "Bg", "relative_intensity": null, "raman_active": true, "kinetic_energy": "Ca 43%, O 37%, Ta 20%"}, {"frequency_cm-1": 145, "symmetry": "Au (∥ c)", "relative_intensity": 12, "raman_active": false, "kinetic_energy": "Ca 63%, O 24%"}, {"frequency_cm-1": 148, "symmetry": "Eu (⊥ c)", "relative_intensity": 0, "raman_active": false, "kinetic_energy": "Ca 59%, O 21%, Ta 20%"}, {"frequency_cm-1": 153, "symmetry": "Au (∥ c)", "relative_intensity": 3, "raman_active": false, "kinetic_energy": "Ca 66%, O 29%"}, {"frequency_cm-1": 154, "symmetry": "Eg", "relative_intensity": null, "raman_active": true, "kinetic_energy": "Ca 72%, O 23%"}, {"frequency_cm-1": 162, "symmetry": "Bu", "relative_intensity": null, "raman_active": false, "kinetic_energy": "Ca 65%, O 19%, Ta 16%"}, {"frequency_cm-1": 163, "symmetry": "Eu (⊥ c)", "relative_intensity": 7, "raman_active": false, "kinetic_energy": "Ca 76%, O 17%"}, {"frequency_cm-1": 164, "symmetry": "Bg", "relative_intensity": null, "raman_active": true, "kinetic_energy": "Ca 80%"}, {"frequency_cm-1": 167, "symmetry": "Ag", "relative_intensity": null, "raman_active": true, "kinetic_energy": "Ca 47%, O 44%"}, {"frequency_cm-1": 175, "symmetry": "Eu (⊥ c)", "relative_intensity": 13, "raman_active": false, "kinetic_energy": "O 65%, Ca 26%"}, {"frequency_cm-1": 178, "symmetry": "Eg", "relative_intensity": null, "raman_active": true, "kinetic_energy": "Ca 51%, O 29%, Ta 20%"}, {"frequency_cm-1": 179, "symmetry": "Au (∥ c)", "relative_intensity": 4, "raman_active": false, "kinetic_energy": "O 41%, Ca 33%, Ta 26%"}, {"frequency_cm-1": 185, "symmetry": "Ag", "relative_intensity": null, "raman_active": true, "kinetic_energy": "O 40%, Ta 30%, Ca 30%"}, {"frequency_cm-1": 185, "symmetry": "Bu", "relative_intensity": null, "raman_active": false, "kinetic_energy": "O 94%"}, {"frequency_cm-1": 187, "symmetry": "Eg", "relative_intensity": null, "raman_active": true, "kinetic_energy": "Ta 46%, Ca 33%, O 21%"}, {"frequency_cm-1": 190, "symmetry": "Au (∥ c)", "relative_intensity": 24, "raman_active": false, "kinetic_energy": "Ca 65%, O 23%"}, {"frequency_cm-1": 197, "symmetry": "Bg", "relative_intensity": null, "raman_active": true, "kinetic_energy": "Ca 42%, Ta 31%, O 28%"}, {"frequency_cm-1": 200, "symmetry": "Eu (⊥ c)", "relative_intensity": 14, "raman_active": false, "kinetic_energy": "Ca 58%, O 34%"}, {"frequency_cm-1": 204, "symmetry": "Ag", "relative_intensity": null, "raman_active": true, "kinetic_energy": "O 73%, Ca 18%"}, {"frequency_cm-1": 208, "symmetry": "Bu", "relative_intensity": null, "raman_active": false, "kinetic_energy": "Ca 54%, Ta 37%"}, {"frequency_cm-1": 210, "symmetry": "Au (∥ c)", "relative_intensity": 6, "raman_active": false, "kinetic_energy": "Ca 49%, O 41%"}, {"frequency_cm-1": 216, "symmetry": "Bg", "relative_intensity": null, "raman_active": true, "kinetic_energy": "O 53%, Ca 41%"}, {"frequency_cm-1": 218, "symmetry": "Ag", "relative_intensity": null, "raman_active": true, "kinetic_energy": "O 70%, Ca 22%"}, {"frequency_cm-1": 219, "symmetry": "Eu (⊥ c)", "relative_intensity": 49, "raman_active": false, "kinetic_energy": "O 56%, Ca 39%"}, {"frequency_cm-1": 220, "symmetry": "Eg", "relative_intensity": null, "raman_active": true, "kinetic_energy": "O 45%, Ca 42%"}, {"frequency_cm-1": 230, "symmetry": "Eg", "relative_intensity": null, "raman_active": true, "kinetic_energy": "O 56%, Ca 35%"}, {"frequency_cm-1": 233, "symmetry": "Au (∥ c)", "relative_intensity": 8, "raman_active": false, "kinetic_energy": "Ca 47%, O 42%"}, {"frequency_cm-1": 233, "symmetry": "Bg", "relative_intensity": null, "raman_active": true, "kinetic_energy": "Ca 46%, O 45%"}, {"frequency_cm-1": 243, "symmetry": "Ag", "relative_intensity": null, "raman_active": true, "kinetic_energy": "Ca 61%, O 37%"}, {"frequency_cm-1": 243, "symmetry": "Bu", "relative_intensity": null, "raman_active": false, "kinetic_energy": "O 81%"}, {"frequency_cm-1": 259, "symmetry": "Eu (⊥ c)", "relative_intensity": 20, "raman_active": false, "kinetic_energy": "O 44%, Ca 42%"}, {"frequency_cm-1": 260, "symmetry": "Eg", "relative_intensity": null, "raman_active": true, "kinetic_energy": "Ca 53%, O 44%"}, {"frequency_cm-1": 267, "symmetry": "Eu (⊥ c)", "relative_intensity": 3, "raman_active": false, "kinetic_energy": "O 69%, Ca 23%"}, {"frequency_cm-1": 278, "symmetry": "Eg", "relative_intensity": null, "raman_active": true, "kinetic_energy": "O 63%, Ca 27%"}, {"frequency_cm-1": 278, "symmetry": "Bg", "relative_intensity": null, "raman_active": true, "kinetic_energy": "O 60%, Ca 28%"}, {"frequency_cm-1": 280, "symmetry": "Au (∥ c)", "relative_intensity": 29, "raman_active": false, "kinetic_energy": "O 72%, Ca 24%"}, {"frequency_cm-1": 308, "symmetry": "Au (∥ c)", "relative_intensity": 3, "raman_active": false, "kinetic_energy": "O 64%, Ca 27%"}, {"frequency_cm-1": 308, "symmetry": "Bu", "relative_intensity": null, "raman_active": false, "kinetic_energy": "O 47%, Ca 45%"}, {"frequency_cm-1": 311, "symmetry": "Bu", "relative_intensity": null, "raman_active": false, "kinetic_energy": "O 82%"}, {"frequency_cm-1": 313, "symmetry": "Eg", "relative_intensity": null, "raman_active": true, "kinetic_energy": "O 68%, Ca 26%"}, {"frequency_cm-1": 314, "symmetry": "Ag", "relative_intensity": null, "raman_active": true, "kinetic_energy": "O 83%"}, {"frequency_cm-1": 316, "symmetry": "Eu (⊥ c)", "relative_intensity": 22, "raman_active": false, "kinetic_energy": "O 79%"}, {"frequency_cm-1": 322, "symmetry": "Bg", "relative_intensity": null, "raman_active": true, "kinetic_energy": "O 79%"}, {"frequency_cm-1": 323, "symmetry": "Bu", "relative_intensity": null, "raman_active": false, "kinetic_energy": "O 90%"}, {"frequency_cm-1": 326, "symmetry": "Eu (⊥ c)", "relative_intensity": 5, "raman_active": false, "kinetic_energy": "O 57%, Ca 33%"}, {"frequency_cm-1": 328, "symmetry": "Bg", "relative_intensity": null, "raman_active": true, "kinetic_energy": "O 57%, Ca 34%"}, {"frequency_cm-1": 341, "symmetry": "Eg", "relative_intensity": null, "raman_active": true, "kinetic_energy": "O 74%, Ca 21%"}, {"frequency_cm-1": 341, "symmetry": "Bu", "relative_intensity": null, "raman_active": false, "kinetic_energy": "O 76%, Ca 22%"}, {"frequency_cm-1": 344, "symmetry": "Au (∥ c)", "relative_intensity": 18, "raman_active": false, "kinetic_energy": "O 69%, Ca 24%"}, {"frequency_cm-1": 345, "symmetry": "Bg", "relative_intensity": null, "raman_active": true, "kinetic_energy": "O 80%, Ca 19%"}, {"frequency_cm-1": 345, "symmetry": "Ag", "relative_intensity": null, "raman_active": true, "kinetic_energy": "O 68%, Ca 27%"}, {"frequency_cm-1": 358, "symmetry": "Eg", "relative_intensity": null, "raman_active": true, "kinetic_energy": "O 73%, Ca 22%"}, {"frequency_cm-1": 370, "symmetry": "Au (∥ c)", "relative_intensity": 21, "raman_active": false, "kinetic_energy": "O 78%, Ca 15%"}, {"frequency_cm-1": 371, "symmetry": "Eu (⊥ c)", "relative_intensity": 7, "raman_active": false, "kinetic_energy": "O 76%, Ca 15%"}, {"frequency_cm-1": 371, "symmetry": "Bg", "relative_intensity": null, "raman_active": true, "kinetic_energy": "O 62%, Ca 35%"}, {"frequency_cm-1": 386, "symmetry": "Ag", "relative_intensity": null, "raman_active": true, "kinetic_energy": "O 82%"}, {"frequency_cm-1": 402, "symmetry": "Eg", "relative_intensity": null, "raman_active": true, "kinetic_energy": "O 88%"}, {"frequency_cm-1": 405, "symmetry": "Eu (⊥ c)", "relative_intensity": 100, "raman_active": false, "kinetic_energy": "O 75%, Ca 16%"}, {"frequency_cm-1": 406, "symmetry": "Bu", "relative_intensity": null, "raman_active": false, "kinetic_energy": "O 91%"}, {"frequency_cm-1": 407, "symmetry": "Ag", "relative_intensity": null, "raman_active": true, "kinetic_energy": "O 93%", "motion": "stretches Ta–O"}, {"frequency_cm-1": 413, "symmetry": "Bg", "relative_intensity": null, "raman_active": true, "kinetic_energy": "O 77%, Ca 17%"}, {"frequency_cm-1": 432, "symmetry": "Au (∥ c)", "relative_intensity": 0, "raman_active": false, "kinetic_energy": "O 94%"}, {"frequency_cm-1": 436, "symmetry": "Eu (⊥ c)", "relative_intensity": 9, "raman_active": false, "kinetic_energy": "O 87%"}, {"frequency_cm-1": 438, "symmetry": "Bg", "relative_intensity": null, "raman_active": true, "kinetic_energy": "O 90%"}, {"frequency_cm-1": 443, "symmetry": "Ag", "relative_intensity": null, "raman_active": true, "kinetic_energy": "O 96%"}, {"frequency_cm-1": 451, "symmetry": "Au (∥ c)", "relative_intensity": 7, "raman_active": false, "kinetic_energy": "O 85%"}, {"frequency_cm-1": 454, "symmetry": "Eu (⊥ c)", "relative_intensity": 73, "raman_active": false, "kinetic_energy": "O 89%", "motion": "stretches Ta–O"}, {"frequency_cm-1": 457, "symmetry": "Bu", "relative_intensity": null, "raman_active": false, "kinetic_energy": "O 98%"}, {"frequency_cm-1": 459, "symmetry": "Ag", "relative_intensity": null, "raman_active": true, "kinetic_energy": "O 94%"}, {"frequency_cm-1": 461, "symmetry": "Bg", "relative_intensity": null, "raman_active": true, "kinetic_energy": "O 95%", "motion": "stretches Ta–O"}, {"frequency_cm-1": 462, "symmetry": "Eg", "relative_intensity": null, "raman_active": true, "kinetic_energy": "O 93%", "motion": "stretches Ta–O"}, {"frequency_cm-1": 475, "symmetry": "Eg", "relative_intensity": null, "raman_active": true, "kinetic_energy": "O 86%"}, {"frequency_cm-1": 479, "symmetry": "Au (∥ c)", "relative_intensity": 1, "raman_active": false, "kinetic_energy": "O 86%"}, {"frequency_cm-1": 493, "symmetry": "Bu", "relative_intensity": null, "raman_active": false, "kinetic_energy": "O 78%, Ca 17%"}, {"frequency_cm-1": 528, "symmetry": "Au (∥ c)", "relative_intensity": 84, "raman_active": false, "kinetic_energy": "O 95%", "motion": "stretches Ta–O"}, {"frequency_cm-1": 545, "symmetry": "Eu (⊥ c)", "relative_intensity": 10, "raman_active": false, "kinetic_energy": "O 90%", "motion": "stretches Ta–O"}, {"frequency_cm-1": 597, "symmetry": "Ag", "relative_intensity": null, "raman_active": true, "kinetic_energy": "O 97%", "motion": "stretches Ta–O"}, {"frequency_cm-1": 600, "symmetry": "Bu", "relative_intensity": null, "raman_active": false, "kinetic_energy": "O 97%", "motion": "stretches Ta–O"}, {"frequency_cm-1": 603, "symmetry": "Eg", "relative_intensity": null, "raman_active": true, "kinetic_energy": "O 95%", "motion": "stretches Ta–O"}, {"frequency_cm-1": 607, "symmetry": "Bg", "relative_intensity": null, "raman_active": true, "kinetic_energy": "O 97%", "motion": "stretches Ta–O"}, {"frequency_cm-1": 611, "symmetry": "Au (∥ c)", "relative_intensity": 0, "raman_active": false, "kinetic_energy": "O 93%", "motion": "stretches Ta–O"}, {"frequency_cm-1": 616, "symmetry": "Bg", "relative_intensity": null, "raman_active": true, "kinetic_energy": "O 96%", "motion": "stretches Ta–O"}, {"frequency_cm-1": 626, "symmetry": "Bu", "relative_intensity": null, "raman_active": false, "kinetic_energy": "O 97%", "motion": "stretches Ta–O"}, {"frequency_cm-1": 627, "symmetry": "Eu (⊥ c)", "relative_intensity": 53, "raman_active": false, "kinetic_energy": "O 97%", "motion": "stretches Ta–O"}, {"frequency_cm-1": 631, "symmetry": "Eg", "relative_intensity": null, "raman_active": true, "kinetic_energy": "O 96%", "motion": "stretches Ta–O"}, {"frequency_cm-1": 642, "symmetry": "Ag", "relative_intensity": null, "raman_active": true, "kinetic_energy": "O 96%", "motion": "stretches Ta–O"}, {"frequency_cm-1": 657, "symmetry": "Ag", "relative_intensity": null, "raman_active": true, "kinetic_energy": "O 97%", "motion": "stretches Ta–O"}, {"frequency_cm-1": 658, "symmetry": "Au (∥ c)", "relative_intensity": 0, "raman_active": false, "kinetic_energy": "O 96%", "motion": "stretches Ta–O"}, {"frequency_cm-1": 670, "symmetry": "Eu (⊥ c)", "relative_intensity": 58, "raman_active": false, "kinetic_energy": "O 94%", "motion": "stretches Ta–O"}, {"frequency_cm-1": 672, "symmetry": "Bu", "relative_intensity": null, "raman_active": false, "kinetic_energy": "O 93%", "motion": "stretches Ta–O"}, {"frequency_cm-1": 710, "symmetry": "Eg", "relative_intensity": null, "raman_active": true, "kinetic_energy": "O 93%", "motion": "stretches Ta–O"}, {"frequency_cm-1": 711, "symmetry": "Bg", "relative_intensity": null, "raman_active": true, "kinetic_energy": "O 95%", "motion": "stretches Ta–O"}, {"frequency_cm-1": 802, "symmetry": "Eu (⊥ c)", "relative_intensity": 8, "raman_active": false, "kinetic_energy": "O 99%", "motion": "stretches Ta–O"}, {"frequency_cm-1": 804, "symmetry": "Ag", "relative_intensity": null, "raman_active": true, "kinetic_energy": "O 96%", "motion": "stretches Ta–O"}, {"frequency_cm-1": 806, "symmetry": "Au (∥ c)", "relative_intensity": 12, "raman_active": false, "kinetic_energy": "O 96%", "motion": "stretches Ta–O"}, {"frequency_cm-1": 823, "symmetry": "Bu", "relative_intensity": null, "raman_active": false, "kinetic_energy": "O 99%", "motion": "stretches Ta–O"}, {"frequency_cm-1": 831, "symmetry": "Eg", "relative_intensity": null, "raman_active": true, "kinetic_energy": "O 96%", "motion": "stretches Ta–O"}, {"frequency_cm-1": 840, "symmetry": "Bg", "relative_intensity": null, "raman_active": true, "kinetic_energy": "O 98%", "motion": "stretches Ta–O"}]}, "ground_state": {"method": "r²SCAN", "program": "dft", "energy_above_hull_meV_per_atom": 25, "magnetic_order": "none"}, "notes_on_the_results": {"notes": ["The second strongest line, at 528 cm⁻¹, is 84% as strong as the strongest, so a small error could make them change places.", "The Born charges, as means over directions and each element's atoms, are 2.51 for Ca, 5.86 for Ta and −2.41 for O. A line's dipole needn't follow from the mean Born charges, since their principal values run from −4.68 to −1.35 for O.", "The remaining notes are on the crystal's structure and ground state.", "Learned potentials relaxed some other structures of this formula and put them higher, and DFT didn't calculate them, so one may still be lower."]}, "run_times": {"this_property": ["r²SCAN DFPT Γ-point phonons, permittivity and Born charges with their ground state (52 atoms, 3×3×3 k-mesh, further k-points of its own for the field's response): 2.5 min on 16 vCPUs (AMD EPYC)."]}}